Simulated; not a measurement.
{"formula": "KLiMnBr6", "space_group": "P312", "property": "relaxed structure and formation energy", "method": {"name": "r²SCAN+U+rVV10 (U = 1.7 eV on Mn)", "program": "dft", "known_error": "On oxides and halides with a U in our tests, it missed measured formation enthalpies by 0.03 eV per atom and volumes by 2% on average. Its competing phases and elements may have used any of our builds. Put on one zero, their energies agreed within 0.13 meV per atom in nine of ten, but about one magnetic run in fifty ended in another state."}, "notes": ["A learned potential took the relaxation's first steps, and DFT finished it. No distortion of lower symmetry was looked for, except any that an order of spins or orbitals brings, so the crystal may be unstable against one.", "The hull is built from a list of measured and predicted phases of these elements, in the same method. Most of those were relaxed by a learned potential and then loosely by DFT, which in a few left the potential's cell as it was.", "The energies of the metals with a U, and of O₂, F₂ and Cl₂, each have a shift that is fitted to measured formation enthalpies.", "The formation energy is relative to bcc K, bcc Li, Mn's fitted energy and solid Br₂.", "Our list of phases has no other structure of this formula, so none was compared.", "In our tests on five chlorides and bromides, the gap in r²SCAN with a U was up to 1.5 eV too narrow.", "r²SCAN+U+rVV10 can choose the wrong magnetic order, or give one to a crystal that really has none."], "caution": "Some of these results are doubtful; see the notes after them.", "values": {"formation_energy_eV_per_atom": -1.145, "energy_above_hull_meV_per_atom": 121, "band_gap_eV": 0.65, "gap_is_direct": false, "least_direct_gap_eV": 0.74, "density_g_per_cm3": 3.56, "volume_Å3_per_atom": 30.12, "magnetic_order": "ferromagnetic", "kind_of_order_is_decided_in_this_method": false, "net_moment_μB_per_formula_unit": 3.0, "dimensions_of_bonding": 3, "is_polar": false, "nearest_neighbours_Å": {"Mn–Br": 2.48, "Li–Br": 2.65, "K–Br": 3.21}, "neighbours": {"K": "6 Br at 3.21 Å [KBr₆ octahedron, angles 83 to 100°]", "Li": "6 Br at 2.65 Å [LiBr₆ octahedron, angles 79 to 96°]", "Mn": "6 Br at 2.48 Å [MnBr₆ octahedron, angles 86 to 96°]", "Br": "1 Mn at 2.48 Å, 1 Li at 2.65 Å and 1 K at 3.21 Å"}, "shortest_distances_of_other_pairs_Å": {"Li–Mn": 3.85}, "lowest_mixture_of_other_formulas": [{"formula": "KBr3", "space_group": "Pnma", "share_of_atoms": 0.444, "formation_energy_eV_per_atom": -1.036, "structure_is_by_analogy": true}, {"formula": "Li2MnBr4", "space_group": "Cmmm", "share_of_atoms": 0.389, "formation_energy_eV_per_atom": -1.532, "structure_is_from": "the Materials Project"}, {"formula": "MnBr2", "space_group": "P-3m1", "share_of_atoms": 0.167, "formation_energy_eV_per_atom": -1.259, "structure_is_from": "the Materials Project"}], "energy_above_that_mixture_meV_per_atom": 121}, "structure": {"cell": {"a": 6.671, "c": 7.034}, "sites": [["K", "1a", 0, 0, 0], ["Li", "1d", "1/3", "2/3", 0.5], ["Mn", "1f", "2/3", "1/3", 0.5], ["Br", "6l", 0.3785, 0.0194, 0.7063]], "relaxed_in": "r²SCAN+U+rVV10 (U = 1.7 eV on Mn)", "before_relaxation": {"source": "a calculated one from the Alexandria database", "space_group": "P312", "cell": {"a": 6.796, "c": 7.288}, "sites": [["K", "1a", 0, 0, 0], ["Li", "1d", "1/3", "2/3", 0.5], ["Mn", "1f", "2/3", "1/3", 0.5], ["Br", "6l", 0.3838, 0.0268, 0.6969]]}}, "notes_on_the_results": {"notes": ["Through its 6 Br, Li shares edges with 3 Mn. Through its 6 Br, Mn shares edges with 3 Li. That count leaves out K.", "The magnetic order is undecided, since the lowest states are too close to rank with confidence.", "The gap depends on the order: in r²SCAN+U+rVV10 and on the same k-points, another state, with opposed spins and no net moment, has a gap that is 0.07 eV wider.", "Occupations of the d shells' natural orbitals, out of 1 for each spin, with U = 1.7 eV on Mn: Mn, majority 1.00 × 3, 0.75 × 2 and minority 0.27 × 2, 0.07 × 3.", "The band gap is indirect, from M to a point near k = (0.5, −0.25, 0.38). Both edges of the gap belong to the majority spin. The least direct gap within one spin lies at L. Here k is in the reciprocal axes of the conventional cell."]}, "run_times": {"relaxation_and_ground_state": ["The learned potential PET-OMat, first guess at the structure, which DFT may not use (9 atoms): 9 s on 4 vCPUs (Intel Xeon).", "r²SCAN+U+rVV10 single point, 4 runs (spin-polarised): from 7 s (9 atoms, 4×4×4 k-mesh, light settings) to 13 s (9 atoms, 4×4×4 k-mesh) on 4 vCPUs (AMD EPYC), summing to 39 s.", "r²SCAN+U+rVV10 single point, 5 runs (spin-polarised): from 6 s (18 atoms, 32 k-points, light settings) to 25 s (36 atoms, 16 k-points, light settings) on 16 vCPUs, summing to 62 s.", "r²SCAN+U+rVV10 relaxation (9 atoms, 81 k-points, spin-polarised, 6 steps): 10 s on 16 vCPUs (Intel Xeon).", "r²SCAN+U+rVV10 single point with band energies, 2 runs (9 atoms, 150 k-points, spin-polarised): 16 s (bands at 67 k-points) and 16 s (bands at 43 k-points) on 16 vCPUs (Intel Xeon).", "Together these used 31 vCPU-minutes."]}}